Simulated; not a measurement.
{"step": "Ru(tmm)(CO)3* → Ru(CH2C(CH)CH2)(CO)3* + H*", "covered_by": "H*, 26 in the cell, or 16.1 a nm²", "abbreviations": {"tmm": "trimethylenemethane, C4H6"}, "face": "RuAl(100)", "about": "Part of a network of reactions for the thermal atomic layer deposition of RuAl on itself. The slab was cut from the crystal at rev-vdW-DF2's lattice (a = 2.993 Å), and is 8.8 Å thick, with its lowest 57% of atoms held and Al outermost. In rev-vdW-DF2 it had the lowest surface energy of 8 endings of 5 low-index faces that aren't polar, each in its smallest cell, at chemical potentials midway between those of the film's equilibria with its two neighbouring solids. In rev-vdW-DF2's tests of this slab with Cl, CO and an adatom, a finer k-mesh than the energies' moved an energy of adsorption by up to 0.02 eV (0.9%), a wider cell (where the site was the same) by 0.02 eV (0.9%), and more held layers by 0.02 eV (1.2%), where the percentages are of those energies' mean size.", "method": "Plane-wave PAW DFT in our DFT code. rev-vdW-DF2 made the structures and vibrations, from starts that learned potentials proposed, and r²SCAN+rVV10, optB88-vdW and RPBE are single points on those structures. optB88-vdW is close kin to rev-vdW-DF2, so their agreement shows little. RPBE has no dispersion, so it binds large fragments too weakly, to the slab and to each other. A star marks what is adsorbed. Energies are electronic, with no zero-point energy unless they say so. PET-MAD ran with D3 dispersion. The slab is Al72Ru54, with its lowest 72 atoms held, in a cell of 1.61 nm² by 27.5 Å, with a dipole correction. Its k-mesh is 2×2 shifted for structures and 3×3 for energies, which are extrapolated from a Gaussian smearing of 0.2 eV. Each energy had a search for lower electronic states. rev-vdW-DF2's also tested for a magnet, and the other methods have spin only where it found one. In a bond or a structure the slab's atoms are marked (s) and the layer's (l), and z is from the slab's highest atom under the layer alone. Atoms count as bonded within 1.22 times the sum of their covalent radii plus 0.1 Å, and hollows of different stacking aren't told apart. Wavenumbers are with the slab held still, so by the reduced mass the stretch of a bond to one of its atoms is too low, by up to about half where that atom is much the lighter. The layer is held still too, so the stretch of a heavy atom's bond to one of its light atoms can be several times too low. The layer's copies are spectators, and whatever the equation names is added to them. Every structure has that same count, which stay whole on the slab but are arranged anew, and its energy is taken against the layer alone, as its own search arranged it, which needn't be the lowest way. What is added can squeeze the spectators into the rest of a small cell, which can cost more than on a wide face at this coverage. Only a metal atom that is added, bare or in a complex, may bond to spectators, and not if one of its ligands is their like. Any other bond to one counts as another species, and so as another step. Whether such a layer would form, or last at a process's temperature, isn't tested here. Each reactant and product is at its lowest found, in a cell of its own with the whole layer. But Ru(tmm)(CO)3* was sought by landing the free molecule, so a lower form may lie behind a barrier. A path may pass through such a form, and the values still count from the given one.", "the_layer_alone_in_rev-vdW-DF2": {"copies_by_their_bonds": {"H to 1 Ru": 15, "H to 1 Al": 11}}, "search": "The learned potential PET-MAD began 18 scans and 40 guesses with the bonds half made, tried tops in 64 further arrangements of the spectators, and refined the lowest. DFT tried 3 of its lowest paths, and a lower one may exist. Moves between sites, of the spectators too, are taken to be faster than the step.", "known_errors": ["Against 15 barriers of small molecules on Ru, Rh, Ir and NiAl, derived from measurements (three are those of functionals that match molecular beams, one of them RPBE), the mean absolute error was 0.41 eV (46% of the mean size) in rev-vdW-DF2, 0.50 (55%) in r²SCAN+rVV10, 0.35 (39%) in optB88-vdW and 0.16 (18%) in RPBE. On average rev-vdW-DF2 put the 7 from the gas 0.56 eV (77%) too low, the 5 splittings on the surface 0.29 eV (31%) too low and the 3 recombinations 0.28 eV (22%) too high. In rev-vdW-DF2, 29 differences between them of over 0.2 eV (0.87 on average) were 58% off, and 86% had the right sign. So rev-vdW-DF2 missed our pass mark (0.2 eV and 25%, with differences under 50% off and 85% right in sign). RPBE met it. Trends between faces are barely tested. No measured case had a halogen, a precursor or a large ligand, or was on Mo or a silicide.", "In all 26 whole reactions that were checked against tabulated enthalpies (of metal halides, carbonyls and RuO₄), all four methods put the way from the gaseous precursor to the film too far uphill, by a mean 1.6 to 1.9 eV a molecule (47% to 57% of the mean size). Their spread doesn't show this error, and how it's shared among the steps is unknown.", "That check is of clean faces. Among spectators only two values were checked, water's binding among O on Ru and CO's barrier to burning among O on Rh (with 0.44 of a layer, against the measured 0.5), and the mean absolute error was 0.18 eV (20% of the mean size) in rev-vdW-DF2, 0.33 (37%) in r²SCAN+rVV10, 0.18 (21%) in optB88-vdW and 0.27 (30%) in RPBE. These are too few for a pass.", "A lower arrangement may exist. A fragment that is no step's reactant has seldom had such a start.", "Of 161 random states and tops on covered faces, a search twice as long from another seed found one lower by over 0.1 eV for 29 (18%), by 1.12 eV at most, and only a higher one for 25. It found one for 1 of the 2 that had none.", "In 14 random cases with no spin in the narrower cells, VASP's r²SCAN+rVV10 gave the saddles' heights over their two ends within 0.008 eV of this program's on average (1.0% of their mean size), and 0.04 eV at worst."], "outcome": "The top is a saddle that was converged on DFT's forces, with a negative curvature along its mode. DFT relaxations from its two sides gave the structures before and after it. Those could stop at 0.05 eV/Å, so either may be a shelf and no true minimum.", "top_above_the_reactants_eV": {"covered": {"rev-vdW-DF2": 1.28, "RPBE": 1.24}, "clean": {"r²SCAN+rVV10": 1.33, "optB88-vdW": 1.34, "RPBE": 1.46}}, "top_above_the_free_molecule_eV": {"covered": {"rev-vdW-DF2": -0.93, "r²SCAN+rVV10": -1.1, "optB88-vdW": -0.99, "RPBE": 0.9, "range": "2.00 eV, 204% of their mean size (0.17 eV without RPBE)", "signs": "differ, but only by RPBE's"}, "clean": {"r²SCAN+rVV10": -0.2, "optB88-vdW": -0.37, "RPBE": 1.2}}, "rise_of_the_top_from_the_clean_face_eV": {"r²SCAN+rVV10": -0.9, "optB88-vdW": -0.62, "RPBE": -0.3, "signs": "agree"}, "rates": {"about": "By transition-state theory, at kT/h over the highest in free energy of the top and the two sides, with no tunnelling, diffusion or count of equivalent paths. Where two fragments meet, a constant is per site, and is to be multiplied by both coverages. The adsorbate's atoms vibrate harmonically on a rigid slab, with imaginary modes and those under 50 cm⁻¹ raised to that, which understates the entropy of what is loosely bound. They leave out the layer's own vibrations and the entropy of its arrangements. The products apart have no energy here, so no rise to them is counted.", "°C": [200, 300, 400], "forward": {"rev-vdW-DF2_zero_point_change_to_the_top_eV": -0.21, "rev-vdW-DF2_prefactor_over_the_top_at_300_°C_per_s": "1.0e+13", "log10_rate_constant_per_s": {"rev-vdW-DF2": [1.5, 3.6, 5.1], "r²SCAN+rVV10": [-3.6, -0.6, 1.5], "optB88-vdW": [2.6, 4.4, 5.8], "RPBE": [1.9, 3.9, 5.3], "range": [6.2, 5.0, 4.3], "range_without_RPBE": [6.2, 5.0, 4.3]}}, "from_the_gas": {"about": "Of an ideal gas that is trapped at every collision, and then either leaves or takes this step, on 15 sites a nm². It assumes a free way to where the path begins, which may be a ready hole in the layer, so the real chance may be orders of magnitude lower.", "collisions_per_site_and_s_at_10_Pa": [5200.0, 4700.0, 4400.0], "log10_chance_per_collision_if_the_way_in_is_free": {"rev-vdW-DF2": [0.0, 0.0, 0.0], "r²SCAN+rVV10": [0.0, 0.0, 0.0], "optB88-vdW": [0.0, 0.0, 0.0], "RPBE": [-14.2, -12.7, -11.6], "range": [14.2, 12.7, 11.6], "range_without_RPBE": [0.0, 0.0, 0.0]}}}, "in_rev-vdW-DF2": {"apart": {"Ru(tmm)(CO)3*": "Ru to 1 Al; C to 1 Al; O to 1 Al (×2)", "H*": "H to 1 Ru"}, "along_the_path": {"before": {"eV_against_the_top_on_the_structures_mesh": -1.19, "parting_C9–H11_Å": 1.11, "bonded": "Ru to 1 Al; C to 1 Al; O to 1 Al (×2)"}, "top": {"eV_against_the_top_on_the_structures_mesh": 0.0, "parting_C9–H11_Å": 1.69, "bonded": "Ru to 1 Al; C to 1 Al; H to 1 Al; O to 1 Al (×2); C to 2 Al"}, "after": {"eV_against_the_top_on_the_structures_mesh": -0.65, "parting_C9–H11_Å": 3.1, "bonded": "Ru to 1 Al; C to 1 Al; H to 1 Al; O to 1 Al (×2); C to 2 Al"}}, "at_the_top": {"bonds_to_the_slab_Å": {"Ru1–Al(s)": [3.11], "C9–Al(s)": [2.03], "H11–Al(s)": [1.77], "O15–Al(s)": [2.0], "C16–Al(s)": [2.26, 2.54], "O17–Al(s)": [1.93]}, "own_bonds_Å": {"Ru1–C2": 2.25, "Ru1–C5": 2.15, "C2–C5": 1.43, "Ru1–C6": 2.26, "C5–C6": 1.44, "C5–C9": 1.45, "Ru1–C12": 1.93, "C12–O13": 1.15, "Ru1–C14": 1.88, "C14–O15": 1.2, "Ru1–C16": 1.94, "C16–O17": 1.24}, "bader_charge_e": -2.09, "bader_charges_e": {"Ru1": 0.76, "C2": -0.12, "C5": -0.06, "C6": -0.12, "C9": -0.6, "C12": 0.98, "O13": -1.09, "C14": 0.68, "O15": -1.29, "C16": 0.31, "O17": -1.27}, "work_function_eV": {"the_layer_alone": 5.49, "with_it": 4.94}, "wavenumbers_cm-1": "840i 46 52 64 75 96 114 146 179 184 217 241 251 337 352 362 375 389 408 436 443 451 466 480 514 536 571 694 730 757 782 905 917 947 968 973 1018 1181 1239 1333 1356 1441 1456 1478 1667 2032 2925 2997 3051 3111 3141", "to_the_nearest_spectators_Å": ["H11–H(l) 2.20", "C9–H(l) 2.36", "C16–H(l) 2.48"]}}, "doubts": ["The barrier to getting through the layer from the gas has no estimate here, and may be what limits this step."], "run_times": ["a search for a fragment's layers with the learned potential PET-MAD (164 atoms): 2,407 s on 16 vCPUs (Intel Xeon).", "anneals by molecular dynamics, and relaxations with a learned potential, and not DFT (152 atoms): 103 s on one shared H100.", "relaxations with a learned potential, and not DFT (152 atoms): 1 s on one shared H100.", "rev-vdW-DF2 relaxation of a slab in our DFT code, 4 runs (152 atoms): 57 to 400 s each on 16 vCPUs (AMD EPYC, Intel Xeon).", "rev-vdW-DF2 single point on a slab in our DFT code, with a search for lower electronic states, 4 runs (152 to 169 atoms): 84 to 436 s each on 16 vCPUs (AMD EPYC, Intel Xeon).", "a search for a fragment's poses with the learned potential PET-MAD (143 atoms): 1,227 s on 16 vCPUs (AMD EPYC).", "a search for a step's saddles with the learned potential PET-MAD, 2 runs (143 to 169 atoms): 1,843 to 2,115 s each on 16 vCPUs (AMD EPYC).", "a search for a fragment's poses among spectators with the learned potential PET-MAD (169 atoms): 1,529 s on 16 vCPUs (AMD EPYC).", "rev-vdW-DF2 search for a saddle and its ends in our DFT code, with the learned potential PET-MAD choosing the steps (169 atoms): 1,842 s on 16 vCPUs (AMD EPYC).", "r²SCAN+rVV10 single point on a slab in our DFT code, with a search for lower electronic states, 2 runs (152 to 169 atoms): 183 to 332 s each on 16 vCPUs (AMD EPYC).", "optB88-vdW single point on a slab in our DFT code, with a search for lower electronic states, 2 runs (152 to 169 atoms): 80 to 136 s each on 16 vCPUs (AMD EPYC, Intel Xeon).", "RPBE single point on a slab in our DFT code, with a search for lower electronic states, 2 runs (152 to 169 atoms): 87 to 105 s each on 16 vCPUs (Intel Xeon).", "rev-vdW-DF2 force constants of an adsorbate by finite differences in our DFT code, 3 runs (169 atoms): 794 to 1,041 s each on 16 vCPUs (AMD EPYC)."]}